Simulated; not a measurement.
{"formula": "CsRbReO4", "space_group": "I-4", "property": "magnetic ordering temperature, exchange couplings and magnons", "method": {"name": "r²SCAN+rVV10 fit to collinear orders' energies, with a classical Monte Carlo", "program": "The DFT code and UppASD 6.0.2", "known_error": "On insulators in our tests, it came within a quarter of the measured ordering temperature for 8 of 17, and was mostly too high."}, "notes": ["The couplings are from the energies of collinear orders, with the relaxed crystal held. 12 runs were made, in cells of up to 28 atoms. The k-meshes have 16 to 36 points.", "The Curie–Weiss temperature is much rougher than an ordering temperature, and can have the wrong sign where couplings compete.", "A coupling's neighbours are the number of such pairs that an atom of its first site has, on average.", "With the same couplings, quantum spins S would have mean-field and Curie–Weiss temperatures (S + 1)/S times as large as these classical ones.", "The values leave out spin–orbit coupling.", "The remaining notes are on the crystal's structure and ground state.", "r²SCAN+rVV10 can choose the wrong magnetic order, or give one to a crystal that really has none."], "caution": "Some of these results are doubtful; see the notes after them.", "values": {"neel_temperature_K": 2.1, "mean_field_temperature_K": 5.2, "curie_weiss_temperature_K": -3.0, "model_keeps_the_order": true, "magnon_bandwidth_meV": 3.2, "fastest_magnon_speed_km_per_s": 1.9, "mean_spins_with_what_they_induce_μB": {"Re": 1.0}, "chief_couplings": [{"pair": "Re–Re", "distance_Å": 6.41, "neighbours": 8, "spins": "half opposed", "J_meV": 0.07}, {"pair": "Re–Re", "distance_Å": 6.82, "neighbours": 4, "spins": "opposed", "J_meV": -0.33}]}, "structure": {"cell": {"a": 6.819, "c": 8.446}, "sites": [["Cs", "2a", 0, 0, 0], ["Rb", "2b", 0, 0, 0.5], ["Re", "2c", 0, 0.5, 0.25], ["O", "8g", 0.1517, 0.3228, 0.3438]], "relaxed_in": "r²SCAN+rVV10", "starting_structure": "a calculated one from the Alexandria database"}, "ground_state": {"method": "r²SCAN+rVV10", "program": "dft", "energy_above_hull_meV_per_atom": 133, "magnetic_order": "antiferromagnetic"}, "notes_on_the_results": {"notes": ["They are fitted to E = −Σ J e·e over pairs of unit vectors, so a positive J favours parallel spins. There are 3 couplings, out to 8.4 Å, which take in those of longer bonds. Of the couplings, 1 is too small to tell from none, and taken as none. The fit misses the energies by 0.00 meV per spin, where those energies span 1.6 meV per spin.", "All of one atom's couplings add up to: Re +1.34 meV. In such a sum each counts as positive where it favours this order. In the model, parallel spins lie 1.1 meV per spin above this order, with the structure held.", "In the model this order is stable against every small turn, so no spiral, canting or other order lies lower.", "In one direction its order has next to no stiffness, since its layers or chains are hardly coupled or since couplings cancel, and a lone layer or chain of such spins never quite orders. So the Monte Carlo's figure is only an estimate: the temperature at which the order spreads across the finite sample that was simulated, or across one of its layers. Whether and where the real crystal orders would depend on its anisotropy and on quantum fluctuations, which are left out.", "The magnons are from linear spin-wave theory without anisotropy. The long waves' speed in the slowest direction couldn't be settled.", "The remaining notes are on the crystal's structure and ground state.", "Where a spin is spread over several atoms, as here, the gap in r²SCAN+rVV10 was typically about half of HSE06's in our tests."]}, "run_times": {"this_property": ["r²SCAN+rVV10 single point, 4 runs (14 atoms, spin-polarised): from 8 s (36 k-points) to 11 s (30 k-points) on 4 vCPUs (AMD EPYC), summing to 39 s.", "r²SCAN+rVV10 single point, 8 runs (spin-polarised): from 6 s to 13 s (both of those: 14 atoms, 32 k-points) on 16 vCPUs, summing to 76 s.", "UppASD, classical Heisenberg Monte Carlo temperature scan with the model's ground state and spin waves (2 spins and 12 couplings per cell, supercells of some thousands of spins): 22 s on 16 vCPUs (AMD EPYC).", "Together these used 29 vCPU-minutes."]}}